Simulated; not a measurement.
{"material": "amorphous Si₀.₆Y₀.₄O₁.₈ on 3C-SiC", "family": "amorphous insulators on silicon, germanium and other cubic channels", "design": {"channel": "3C-SiC", "host": "Si", "guest": "Y", "share": 0.4, "nitrogen": 0}, "what": "one cell of amorphous Si₀.₆Y₀.₄O₁.₈", "formula": "Y16O72Si24", "method": "Quenched from the melt with the learned potential PET-MAD, which also gave the vibrations, and relaxed with its cell in r²SCAN (our DFT code). The gap with vibrations is from one snapshot, so its difference from the gap at rest is noisy. A gap is at Γ. It passes over one filled level for every 20 anions, and up to as many empty ones that are spread over fewer than ten atoms. The optical permittivity is from r²SCAN in VASP.", "check_against_measurements": {"summary": "This method failed its check, against internal photoemission from one group on 12 channels and photoemission from seven groups on silicon. Between channels, a change in the insulator's conduction edge over the channel's valence edge was 0.68 eV off (root mean square), where 0.5 was allowed and predicting no change gives 0.70. A change of insulator was 0.69 eV off for electrons, against 0.64, and 0.87 for holes, against 0.92. Without silica, both were about twice as far off as predicting no change. Against internal photoemission, the conduction edges of insulators other than silica lay 0.5 eV too low on silicon, on average, and 0.5 eV too high on germanium. Barriers for holes were 0.7 eV too high on average, and Al₂O₃'s and HfO₂'s on silicon 0.9 to 2.3 eV too high. Nine of the alloy channels weren't compared, SiGe among them. The channel's gap, which the barrier for electrons subtracts, is unchecked, as are the density, the permittivity and the bonds.", "properties": {}}, "caveats": ["By our own rule, a cell is partly crystallised if its cations' strongest Bragg peak is over half a perfect crystal's. Glassy ones have 0.15 to 0.4 of it, and some lie between.", "The hybrid's gaps of these glasses can miss those of real films by about 2 eV either way. Silica's is 9.9 eV against a measured 8.9 (Afanas'ev and Stesmans, 2000)."], "quench_ps": 14.1, "partly_crystallised": false, "density_g_cm3": 3.423, "optical_permittivity_zz": 2.792, "gap_ev": {"r2scan": 4.629, "hse06": 5.673, "dielectric_dependent_pbe0": 7.428, "dielectric_dependent_pbe0_with_vibrations": 7.116}, "cations": {"Si": {"anions_around": 4.083, "median_bond_angstrom": 1.633}, "Y": {"anions_around": 6.5, "median_bond_angstrom": 2.316}}, "largest_force_left_ev_angstrom": 0.036, "structure_from_learned_potential": {"lattice_angstrom": [[11.638, 0.0, 0.0], [0.0, 11.638, 0.0], [0.0, 0.0, 11.638]], "sites_fractional": [["Y", 0.9007, 0.501, 0.4201], ["Si", 0.5981, 0.3739, 0.9999], ["O", 0.2183, 0.0081, 0.3393], ["Y", 0.685, 0.8383, 0.8385], ["O", 0.1976, 0.2721, 0.8256], ["O", 0.2644, 0.9384, 0.5798], ["Y", 0.3161, 0.2537, 0.6566], ["Y", 0.039, 0.3854, 0.1479], ["Y", 0.5077, 0.1117, 0.1241], ["O", 0.7262, 0.671, 0.7465], ["Si", 0.1399, 0.3119, 0.4111], ["O", 0.6676, 0.2797, 0.6273], ["O", 0.3348, 0.4387, 0.8746], ["O", 0.4292, 0.0218, 0.9884], ["O", 0.4226, 0.158, 0.2817], ["O", 0.158, 0.7149, 0.6823], ["O", 0.8247, 0.9417, 0.3855], ["O", 0.8654, 0.3417, 0.5454], ["O", 0.3705, 0.167, 0.5198], ["Y", 0.407, 0.6735, 0.3617], ["O", 0.4885, 0.8602, 0.5594], ["O", 0.0155, 0.0058, 0.2706], ["O", 0.7839, 0.5968, 0.5481], ["Y", 0.0928, 0.0504, 0.0867], ["O", 0.259, 0.9165, 0.1324], ["Y", 0.1903, 0.5491, 0.5812], ["O", 0.2621, 0.3186, 0.3476], ["O", 0.8464, 0.9053, 0.8714], ["O", 0.9026, 0.2998, 0.9689], ["O", 0.779, 0.1574, 0.8437], ["O", 0.017, 0.761, 0.866], ["Si", 0.6305, 0.8976, 0.2487], ["Y", 0.6138, 0.192, 0.7944], ["Si", 0.4474, 0.0107, 0.8506], ["O", 0.1576, 0.3343, 0.5493], ["O", 0.3451, 0.4374, 0.631], ["Si", 0.4432, 0.5344, 0.6423], ["Si", 0.771, 0.4892, 0.136], ["O", 0.1549, 0.4321, 0.9981], ["Si", 0.5674, 0.4518, 0.4222], ["Si", 0.122, 0.647, 0.2965], ["Y", 0.9334, 0.8407, 0.2599], ["O", 0.1648, 0.1124, 0.6829], ["O", 0.9838, 0.6583, 0.3278], ["O", 0.1337, 0.4717, 0.7653], ["O", 0.0606, 0.9961, 0.5018], ["Si", 0.1406, 0.9883, 0.6158], ["O", 0.4211, 0.1285, 0.778], ["O", 0.4007, 0.3608, 0.1771], ["Y", 0.4038, 0.8084, 0.0441], ["Si", 0.3901, 0.2955, 0.299], ["O", 0.6946, 0.3825, 0.8908], ["O", 0.5887, 0.0014, 0.8253], ["O", 0.9962, 0.1845, 0.8056], ["Si", 0.0423, 0.7787, 0.7289], ["Si", 0.7359, 0.0438, 0.3972], ["O", 0.9304, 0.0815, 0.007], ["Si", 0.1316, 0.1462, 0.8186], ["Si", 0.7962, 0.7072, 0.6294], ["O", 0.3779, 0.6382, 0.9568], ["Si", 0.8344, 0.4069, 0.9135], ["O", 0.8606, 0.4527, 0.2312], ["O", 0.5557, 0.4977, 0.5585], ["O", 0.5528, 0.5599, 0.3428], ["O", 0.0709, 0.9147, 0.7094], ["O", 0.1458, 0.5635, 0.1879], ["O", 0.3824, 0.635, 0.5529], ["O", 0.0126, 0.517, 0.5652], ["O", 0.8204, 0.7307, 0.9918], ["O", 0.3553, 0.8515, 0.34], ["Si", 0.9242, 0.8236, 0.9526], ["Si", 0.7441, 0.2865, 0.5104], ["O", 0.6639, 0.0355, 0.2716], ["O", 0.6729, 0.3907, 0.1163], ["O", 0.5216, 0.9153, 0.1684], ["O", 0.4785, 0.3496, 0.3951], ["O", 0.8701, 0.4423, 0.786], ["Si", 0.4357, 0.5396, 0.8698], ["O", 0.9255, 0.7502, 0.6546], ["Si", 0.7118, 0.7306, 0.0774], ["Si", 0.8976, 0.1673, 0.9098], ["O", 0.7353, 0.8287, 0.1814], ["Si", 0.6146, 0.8699, 0.5064], ["O", 0.7662, 0.1735, 0.4316], ["Si", 0.0887, 0.0529, 0.3768], ["O", 0.2134, 0.6191, 0.3981], ["O", 0.5247, 0.4721, 0.7638], ["O", 0.605, 0.8268, 0.3695], ["O", 0.6033, 0.7688, 0.9999], ["Y", 0.3178, 0.5167, 0.0974], ["O", 0.8447, 0.5005, 0.0149], ["O", 0.4166, 0.629, 0.7529], ["Y", 0.3428, 0.7906, 0.672], ["O", 0.0827, 0.1863, 0.3996], ["O", 0.5144, 0.4823, 0.9824], ["O", 0.6956, 0.3908, 0.4261], ["O", 0.3725, 0.6765, 0.1798], ["Y", 0.7019, 0.4804, 0.6919], ["O", 0.7074, 0.6127, 0.149], ["O", 0.1664, 0.0586, 0.913], ["Si", 0.1985, 0.4103, 0.87], ["O", 0.0525, 0.3997, 0.3494], ["O", 0.6335, 0.0092, 0.4913], ["Si", 0.2444, 0.8856, 0.2652], ["O", 0.099, 0.2214, 0.1433], ["O", 0.3969, 0.8823, 0.826], ["O", 0.138, 0.792, 0.2758], ["Y", 0.0045, 0.3662, 0.67], ["O", 0.7164, 0.8173, 0.5849], ["O", 0.5563, 0.2426, 0.9863], ["Y", 0.3952, 0.0149, 0.4465], ["O", 0.9793, 0.8615, 0.0742]]}, "structure_after_r2scan": {"lattice_angstrom": [[11.851, 0.164, 0.035], [0.164, 11.499, 0.028], [0.035, 0.028, 11.566]], "sites_fractional": [["Y", 0.9057, 0.5046, 0.4185], ["Si", 0.6052, 0.3777, 0.9987], ["O", 0.2134, 0.0065, 0.3349], ["Y", 0.6886, 0.8365, 0.8443], ["O", 0.2076, 0.2601, 0.8365], ["O", 0.2576, 0.9331, 0.5794], ["Y", 0.3144, 0.2509, 0.6578], ["Y", 0.0428, 0.3859, 0.1469], ["Y", 0.4875, 0.1302, 0.119], ["O", 0.7283, 0.6692, 0.7486], ["Si", 0.1459, 0.3162, 0.4084], ["O", 0.6741, 0.2807, 0.6271], ["O", 0.3372, 0.4319, 0.8751], ["O", 0.422, 0.0318, 0.9836], ["O", 0.4199, 0.1454, 0.2945], ["O", 0.1549, 0.7133, 0.6848], ["O", 0.8241, 0.937, 0.3899], ["O", 0.8666, 0.3443, 0.5422], ["O", 0.342, 0.1638, 0.5126], ["Y", 0.402, 0.6685, 0.3626], ["O", 0.4873, 0.8636, 0.5639], ["O", 0.0112, 0.0103, 0.2714], ["O", 0.7854, 0.5956, 0.548], ["Y", 0.0909, 0.0466, 0.0859], ["O", 0.2586, 0.9129, 0.1295], ["Y", 0.1905, 0.548, 0.5825], ["O", 0.2653, 0.3279, 0.3408], ["O", 0.845, 0.9096, 0.8686], ["O", 0.9026, 0.3061, 0.9709], ["O", 0.7865, 0.1677, 0.8384], ["O", 0.012, 0.7588, 0.8665], ["Si", 0.6242, 0.9071, 0.2496], ["Y", 0.6199, 0.1907, 0.7925], ["Si", 0.4524, 0.012, 0.8485], ["O", 0.16, 0.3383, 0.5469], ["O", 0.3482, 0.4337, 0.6278], ["Si", 0.4428, 0.5304, 0.642], ["Si", 0.7747, 0.4912, 0.137], ["O", 0.1607, 0.4297, 1.0], ["Si", 0.5658, 0.446, 0.4209], ["Si", 0.1234, 0.6466, 0.2952], ["Y", 0.9315, 0.844, 0.262], ["O", 0.1617, 0.1123, 0.683], ["O", 0.9871, 0.6596, 0.3264], ["O", 0.1382, 0.4587, 0.764], ["O", 0.0585, 0.0025, 0.5009], ["Si", 0.1362, 0.9882, 0.6151], ["O", 0.4293, 0.1276, 0.7675], ["O", 0.4125, 0.3319, 0.1729], ["Y", 0.405, 0.8081, 0.0449], ["Si", 0.3923, 0.2857, 0.3053], ["O", 0.6987, 0.3942, 0.89], ["O", 0.5928, 0.0023, 0.8332], ["O", 0.0017, 0.1926, 0.8092], ["Si", 0.0382, 0.7782, 0.7287], ["Si", 0.7356, 0.042, 0.4019], ["O", 0.9313, 0.0848, 0.007], ["Si", 0.1323, 0.1423, 0.8209], ["Si", 0.7966, 0.7063, 0.6305], ["O", 0.3722, 0.6348, 0.9574], ["Si", 0.836, 0.4151, 0.9119], ["O", 0.8647, 0.451, 0.2303], ["O", 0.5551, 0.4968, 0.5565], ["O", 0.5455, 0.5522, 0.3368], ["O", 0.0633, 0.9157, 0.707], ["O", 0.1494, 0.563, 0.1857], ["O", 0.3799, 0.635, 0.5543], ["O", 0.0148, 0.5198, 0.5646], ["O", 0.8142, 0.739, 0.9927], ["O", 0.3516, 0.8482, 0.3395], ["Si", 0.9206, 0.8266, 0.9526], ["Si", 0.7493, 0.2864, 0.5092], ["O", 0.6634, 0.0406, 0.2782], ["O", 0.6782, 0.3949, 0.1151], ["O", 0.5175, 0.9262, 0.1689], ["O", 0.4784, 0.3428, 0.3988], ["O", 0.8714, 0.4459, 0.7825], ["Si", 0.4335, 0.5348, 0.8704], ["O", 0.9231, 0.7494, 0.6551], ["Si", 0.7098, 0.7351, 0.0831], ["Si", 0.9001, 0.1735, 0.9095], ["O", 0.7295, 0.836, 0.1832], ["Si", 0.6114, 0.873, 0.5102], ["O", 0.7736, 0.17, 0.4348], ["Si", 0.0875, 0.0563, 0.3742], ["O", 0.2127, 0.616, 0.3978], ["O", 0.5239, 0.466, 0.7629], ["O", 0.5996, 0.8347, 0.3715], ["O", 0.6007, 0.7662, 0.005], ["Y", 0.3191, 0.5125, 0.0984], ["O", 0.8439, 0.5096, 0.0136], ["O", 0.4139, 0.6251, 0.7538], ["Y", 0.3422, 0.7905, 0.6749], ["O", 0.0897, 0.1916, 0.3945], ["O", 0.5133, 0.482, 0.9839], ["O", 0.6934, 0.3867, 0.4223], ["O", 0.3699, 0.6719, 0.1795], ["Y", 0.701, 0.4796, 0.6909], ["O", 0.7124, 0.6169, 0.1578], ["O", 0.161, 0.0448, 0.9101], ["Si", 0.2037, 0.4018, 0.872], ["O", 0.0577, 0.4055, 0.3468], ["O", 0.6355, 0.0126, 0.4991], ["Si", 0.2427, 0.8829, 0.2633], ["O", 0.1052, 0.2196, 0.1388], ["O", 0.4068, 0.8818, 0.8249], ["O", 0.1378, 0.7923, 0.2749], ["Y", 0.0044, 0.3666, 0.6667], ["O", 0.7133, 0.8155, 0.5854], ["O", 0.5662, 0.246, 0.9813], ["Y", 0.3889, 0.0114, 0.4443], ["O", 0.9751, 0.861, 0.0748]]}, "run_times": ["r²SCAN and HSE06 on the channel's crystal in our DFT code (8 atoms): 9 s on 16 vCPUs (AMD EPYC).", "melt, quench and vibrations of the glass with PET-MAD, 6 runs (112 atoms): 1,840 to 2,457 s each on 4 vCPUs (AMD EPYC).", "r²SCAN relaxation of the glass in our DFT code, 6 runs (112 atoms): 93 to 392 s each on 16 vCPUs (AMD EPYC, Intel Xeon).", "levels of the glass in our DFT code, once with HSE06 and twice with dielectric-dependent PBE0, 6 runs (112 atoms): 180 to 493 s each on 16 vCPUs (AMD EPYC, Intel Xeon).", "melt and quench of the insulator on the channel with PET-MAD, 10 runs (234 atoms): 1,128 to 1,567 s each on 16 vCPUs (AMD EPYC).", "r²SCAN relaxation of the stack in our DFT code, 10 runs (234 atoms): 71 to 448 s each on 16 vCPUs (AMD EPYC, Intel Xeon)."]}